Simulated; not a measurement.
{"formula": "MoS2", "space_group": "P6_3/mmc", "property": "point defect", "of": {"defect": "Co on Mo's site"}, "method": {"name": "HSE06 supercell at one k-point, with the atoms relaxed from where r²SCAN+rVV10 left them after a search in PBEsol, and corrected for its size, with r²SCAN+rVV10's changes of energy in a larger supercell of 114 atoms", "program": "VASP 6.6.1, with our DFT code for the band gap and the permittivities, and pydefect 0.10.1 for the correction", "known_error": "Twelve levels of V to Ni in five semiconductors, none an oxide or halide, lay 0.2 eV too near the valence band on average and up to 0.75; those tests had no larger supercell and no relaxation in the hybrid. This method failed a later check on 3d metals on a host atom's site, though it would have passed without the cases in Ge. It missed 10 of 29 measured levels, and we allowed at most a fifth. With each missed one put at a band edge, it was off by 22% of the gap on average, and a guess of mid-gap by 22%. That leaves out 16 more, which it hadn't settled or hadn't been run for. Of the 14 in hosts other than Ge it missed 1, and was off by 9%, against that guess's 22%."}, "notes": ["Charges from +1 to −3 were calculated, in a supercell of 54 atoms whose images lie 9.5 Å apart. There, at one mean-value k-point, away from Γ, VASP relaxed 37 defect structures with PBEsol, and then, with r²SCAN+rVV10, the best at each charge that the defect held. A relaxation stops, often at its first step in the second functional, once it is predicted to gain under 4 meV more in the first or 8 meV in the second, and that gain is counted. One that runs out of steps may have up to 50 meV left. The size correction (after Kumagai and Oba) uses a static permittivity of 5.8 to 14.8 by axis.", "Where Co has a partly filled d or f shell, its levels are less sure, since its starting structures and spins come from semilocal functionals, and a hybrid too can misplace such a shell.", "Only the nearest neighbours are listed, so longer bonds may be left out."], "caution": "Some of these results are doubtful; see the notes after them.", "structure": {"cell": {"a": 3.173, "c": 12.435}, "sites": [["Mo", "2c", "1/3", "2/3", 0.25], ["S", "4f", "1/3", "2/3", 0.6249]], "relaxed_in": "r²SCAN+rVV10", "starting_structure": "a measured one from the Crystallography Open Database"}, "values": {"host_band_gap_eV": 1.45, "stable_charges": null, "transition_levels": [{"charges": "0/-1", "above_valence_band_eV": null, "below_conduction_band_eV": null}, {"charges": "-1/-2", "above_valence_band_eV": null, "below_conduction_band_eV": null}]}, "ground_state": {"method": "r²SCAN+rVV10", "program": "our DFT code", "energy_above_hull_meV_per_atom": 0, "magnetic_order": "none"}, "notes_on_the_results": {"notes": ["VASP then relaxed the perfect cell and five of the defect's structures in HSE06, on the same lattice but without dispersion forces. The perfect cell's atoms moved by up to 0.02 Å, which gained 0.19 eV, and the defect's structures were given the same moves beforehand. The valence-band top is the perfect cell's highest level, moved by r²SCAN's step from its k-point to the true top. The gap of 1.45 eV is HSE06's by our DFT code on r²SCAN's structure, less the 0.02 eV by which relaxing narrowed it at the cell's k-point.", "At a charge of −1 the relaxation missed a lower structure, that of the next charge, so its levels aren't settled.", "With r²SCAN+rVV10, VASP also relaxed the states that are stable or nearly so in a larger supercell, of 114 atoms whose images lie 13.8 Å apart, and corrected them likewise. That changed their energies by +0.13 eV at +1, +0.12 eV at 0, +0.09 eV at −1 and −0.06 eV at −2. HSE06 wasn't run in that cell, and its energies at those charges are given the same changes. A still larger cell might move a level by up to as much again, either way.", "As the Fermi level rises through the gap, the defect's charge seems to go from 0 to −1, then −2. (0/−1) isn't settled, and came out 0.56 eV above the valence-band top and 0.89 eV below the conduction-band bottom. (−1/−2) isn't settled, and came out 0.89 eV above the valence-band top and 0.57 eV below the conduction-band bottom. No positive state was found to be stable in the gap (though the crossing (+1/0) lies only 0.18 eV inside the valence band).", "Counting from the valence-band top, the study from r²SCAN+rVV10's energies, in HSE06's gap of 1.47 eV on r²SCAN's structure, has (+1/0) at 0.06 eV; (0/−1) at 0.67 eV; (−1/−2) at 1.00 eV.", "At a charge of −1, with four unpaired electrons and 46% of the atoms' spin on one Co, it has 6 S at 2.24 to 2.48 Å, where Mo had 6 S at 2.39 Å. At a charge of −2, with five unpaired electrons and 53% of the atoms' spin on one Co, it has 6 S at 2.39 to 2.42 Å, where Mo had 6 S at 2.39 Å. At a charge of 0, with three unpaired electrons and 43% of the atoms' spin on one Co, it has 6 S at 2.25 to 2.58 Å, where Mo had 6 S at 2.39 Å.", "The defect's own relaxation in HSE06 gained 0.01 eV at +1, 0.07 eV at 0, 0.03 eV at −1, 0.05 eV at −2 and 0.01 eV at −3.", "The following capture's numbers are only for information, and aren't settled, since its level isn't. At a charge of −2 the defect can capture a hole from the valence-band top, which frees 0.89 eV. Its luminescence isn't settled, since with the atoms held the charge of −1 came out below its relaxed state, so these numbers are only for information. The relaxation is −0.12 eV within the cell, and −0.12 eV with the correction for its size, which would put the emission's peak at 1.00 eV.", "In r²SCAN another spin lay about as low at a charge of +1 and −1. The hybrid may not have been run with that spin, so such a charge may be more stable than it seems here.", "The functionals r²SCAN+rVV10 and DD-RSH-CAM agree that this defect can turn negative (an acceptor level), but not on whether it can also turn positive (a donor level): in r²SCAN+rVV10 it is stable at a charge of +1, 0, −1 and −2; in DD-RSH-CAM at 0, −1 and −2. A level counts here however deep it is, and needn't dope the crystal. The defect has no settled list of charges in HSE06. Of the levels that can be compared, (0/−1) differs most: r²SCAN+rVV10 and DD-RSH-CAM put it 46% and 24% of the way up their gaps, and differ by 22% of the gap. Levels that aren't settled in HSE06 are left out of this comparison, and the functionals may differ more on those. These results aren't independent: each hybrid starts from r²SCAN+rVV10's structures and spins and tries no other charge, and r²SCAN+rVV10 takes HSE06's band edges.", "Across a series of dopants on Mo's site in this crystal, r²SCAN+rVV10, HSE06 and DD-RSH-CAM agree on the trend of the levels that all three give as values. Among 20 dopants, 224 pairs of those levels have the same charges and lie at least 5% of the gap apart in some functional, and all three put 224 of these pairs in the same order. That leaves out any level that one of them doesn't settle, on which they may agree less. On whether a dopant can turn positive, negative, both or neither anywhere in the gap, they agree for 19 of the 20 whose stable charges all three give.", "The remaining notes are on the crystal's structure and ground state.", "At its size, the gap in r²SCAN+rVV10 is typically 20 to 40% too narrow, by our tests, and can be under half the real one."]}, "run_times": {"this_property": ["Our DFT code, r²SCAN single point, 2 runs (6 atoms): 4 s (98 k-points) and 9 s (432 k-points) on 4 vCPUs (Intel Xeon).", "Our DFT code, r²SCAN single point with band energies, 4 runs (6 atoms): from 7 s (98 k-points, bands at 8 k-points) to 11 s (98 k-points, bands at 79 k-points) on 4 vCPUs (Intel Xeon), summing to 34 s.", "Our DFT code, HSE06 single point with band energies (6 atoms, 243 k-points, bands at 4 k-points): 47 s on 16 vCPUs (Intel Xeon).", "Our DFT code, r²SCAN DFPT Γ-point phonons, permittivity and Born charges with their ground state (6 atoms, 243 k-points, further k-points of its own for the field's response): 12 s on 16 vCPUs (Intel Xeon).", "pydefect, finite-size charge corrections, 50 runs: 2 to 3 s each on 4 vCPUs, summing to 1.8 min.", "Its runs, timed or not, include those on the perfect crystal, and the semilocal search for the defect's structures."]}}